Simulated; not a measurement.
{"formula": "Ca2Ir2Ga3Sn", "space_group": "Cm", "property": "Bader charges", "method": {"name": "r²SCAN, with Bader's analysis of the density", "program": "our DFT code", "known_error": "In our tests on over 100 crystals, our DFT code's and VASP's mean charges of an element differed by 0.01 e in the median, and by about 0.3 e at most, in perchlorates, where our DFT code's match a calculation with all the electrons."}, "notes": ["Sites are numbered by element in the order of the structure's list, and are given only where an element's atoms differ by 0.05 e or more.", "A Bader charge is not an oxidation state: in a salt it's usually smaller, and in an alloy it also counts how the atoms share the space.", "Our own script averages the atoms' charges, and gives any maximum of the density on a bond between two like atoms of a non-metal or metalloid to those atoms.", "Electrons between the atoms, as in an electride, count as an atom's unless the density has a maximum there.", "The values leave out spin–orbit coupling."], "values": {"mean_charges_e": {"Ca": 1.4, "Ir": -1.62, "Ga": 0.13, "Sn": 0.07}, "charges_of_unlike_sites_e": {"Ga1": 0.11, "Ga2": 0.11, "Ga3": 0.17}, "mean_basin_volumes_Å3": {"Ca": 13.7, "Ir": 26.2, "Ga": 18.6, "Sn": 24.6}}, "structure": {"cell": {"a": 10.59, "b": 4.2, "c": 7.206, "beta": 90.28}, "sites": [["Ca", "2a", 0, 0, 0], ["Ca", "2a", 0.1311, 0, 0.5208], ["Ir", "2a", 0.2735, 0, 0.0163], ["Ir", "2a", 0.8474, 0, 0.5273], ["Ga", "2a", 0.3988, 0, 0.7166], ["Ga", "2a", 0.7211, 0, 0.8269], ["Ga", "2a", 0.7211, 0, 0.2141], ["Sn", "2a", 0.4231, 0, 0.3176]], "relaxed_in": "r²SCAN", "starting_structure": "a calculated one from the Open Quantum Materials Database"}, "ground_state": {"method": "r²SCAN", "program": "our DFT code", "energy_above_hull_meV_per_atom": 28, "magnetic_order": "none"}, "run_times": {"this_property": ["Our DFT code, r²SCAN single point with Bader charges (8 atoms, 576 k-points): 18 s on 16 vCPUs (AMD EPYC)."]}}